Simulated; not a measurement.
{"material": "amorphous Ge₁₉Se₈₁", "family": "infrared chalcogenide glasses", "design": {"base": "Se", "second": "Ge", "second_percent": 19, "third": null, "third_percent": 0, "fourth": null, "fourth_percent": 0}, "nominal_atomic_percent": {"Ge": 19.0, "Se": 81.0}, "method": "One cell of this glass, which learned potentials quenched from the melt and DFT then relaxed. One cell's values scatter about the glass's. The melts were cooled under a load, which was chosen to bring six trial glasses near their measured densities. So fast a quench leaves more disorder than a real glass has, and the composition may really crystallise or unmix. VASP then calculated the cells in r²SCAN+rVV10 at one k-point, without spin. A cell counts as relaxed if no force is over 0.15 eV/Å. A learned potential proposes how the ions follow a strain or a field, and directions in which it slides are pinned. That can leave one cell's modulus a fifth too high. The moduli are Voigt's averages, an upper bound. Neighbours are counted within 0.4 Å of the sum of their covalent radii but not across four-membered rings, and their means are over the atoms. The mean bond length averages each kind of bond's median. The formation energy is from the elements' crystals and molecules, whose runs had their own cutoff and k-meshes, with no correction. The electrons' responses are plain r²SCAN's. The spectrum is of independent electrons on a finer mesh, with the empty bands raised by HSE06's shift. Tauc's line is fitted where α is 100,000 to 400,000 per cm. The index is at 1550 nm, from that spectrum alone. The index leaves out the defects' absorption, below the Tauc gap or under 0.25 eV in r²SCAN. A nearly gapless cell's index can be a fifth from the others'.", "check_against_measurements": {"summary": "Against measurements on chalcogenide films and glasses, this method's mean error, and its root-mean-square error in a change, were: density 3% low and 4% (32 cases, and 1 with no value); Young's modulus 14% low and 20% (32 cases); index 7% high and 11% (18 cases); dielectric constant κ 4% high and 24% (8 cases, and 2 with no value); Tauc gap 22% low and 29% (27 cases). Over amorphous materials of all sorts, they were 1% high and 2% for 50 bond lengths, and 1% high and 13% for 53 coordination numbers. Between like materials the Tauc gap did no better than predicting no change. There were too few cases to judge dielectric constant κ. No formation energy or thermal conductivity was compared.", "properties": {"density": {"bar": "met", "least_change_taken_as_resolved": "10%"}, "Young's modulus": {"bar": "missed, with an error in a change of 20%, against a bar of 13% and 44% for predicting no change", "least_change_taken_as_resolved": "22%"}, "refractive index": {"bar": "missed, with an error in a change of 11%, against a bar of 3.5% and 22% for predicting no change", "least_change_taken_as_resolved": "13%"}, "mean bond length": {"bar": "missed, with an error in a change of 2.7% among films, against a bar of 2% and 22% for predicting no change", "least_change_taken_as_resolved": "4%"}, "mean coordination number": {"bar": "missed, with an error in a change of 13% (15% among films), against a bar of 10% and 69% for predicting no change", "least_change_taken_as_resolved": "17%"}}, "failed": {"Tauc gap, between like materials": "an error in a change of 29%, against a bar of 9% and 24% for predicting no change"}}, "atoms_in_the_cell": {"Ge": 19, "Se": 81}, "density_g_per_cm3": 4.2, "youngs_modulus_gpa": 12.394, "mean_coordination": 2.38, "mean_bond_length_angstrom": 2.371, "formation_energy_ev_per_atom": -0.089, "static_dielectric_constant": 7.502, "refractive_index": 2.46, "tauc_gap_ev": 1.838, "bulk_modulus_gpa": 10.92, "shear_modulus_gpa": 4.728, "electronic_dielectric_constant": 6.017, "hse06_gap_between_levels_at_gamma_ev": 2.054, "failures": [], "structure_from_the_learned_potential": {"cubic_cell_side_angstrom": 14.506, "positions_angstrom": {"Ge": [[9.991, 10.228, 5.963], [7.339, 3.601, 9.463], [10.091, 3.48, 1.697], [12.723, 12.322, 0.84], [8.685, 8.99, 2.816], [0.984, 10.41, 2.266], [7.688, 6.519, 11.198], [1.863, 4.514, 1.042], [7.169, 1.445, 1.649], [6.363, 14.185, 13.852], [14.373, 6.503, 8.267], [14.451, 9.179, 10.241], [13.201, 11.214, 12.151], [12.943, 11.827, 4.462], [6.07, 9.629, 11.499], [8.087, 10.879, 8.902], [8.146, 8.357, 14.285], [3.954, 12.637, 12.002], [2.505, 0.49, 5.688]], "Se": [[1.178, 5.49, 3.093], [1.144, 2.239, 0.838], [0.82, 13.042, 9.841], [8.277, 6.938, 1.7], [6.51, 4.938, 12.56], [12.521, 4.753, 13.691], [0.341, 0.587, 8.782], [8.162, 2.02, 7.896], [4.258, 4.557, 1.221], [2.226, 3.844, 6.239], [3.218, 8.81, 4.419], [12.336, 10.259, 10.176], [8.782, 13.067, 8.291], [10.352, 13.205, 10.119], [5.748, 14.136, 11.565], [13.515, 7.369, 1.627], [2.469, 2.545, 11.88], [11.426, 1.912, 4.592], [0.529, 2.347, 13.077], [12.551, 0.97, 8.521], [14.187, 6.878, 10.601], [13.852, 4.24, 7.936], [4.435, 6.88, 1.393], [6.132, 7.849, 9.967], [8.719, 5.518, 9.323], [6.929, 9.827, 4.179], [12.89, 3.603, 3.896], [1.257, 5.701, 13.536], [5.356, 5.475, 7.114], [3.976, 0.836, 7.541], [8.252, 3.526, 6.08], [9.414, 7.64, 12.406], [9.517, 9.163, 8.045], [8.995, 10.32, 0.856], [11.359, 12.338, 2.773], [7.741, 3.703, 2.019], [11.264, 6.201, 6.532], [2.918, 4.966, 12.136], [12.1, 14.258, 14.144], [9.919, 0.718, 11.099], [14.283, 13.75, 4.623], [0.722, 2.087, 5.743], [7.979, 10.982, 11.287], [6.075, 12.0, 0.212], [11.218, 5.074, 3.098], [10.579, 8.678, 4.229], [8.542, 0.359, 0.007], [14.214, 9.865, 4.197], [3.383, 0.763, 3.495], [0.56, 12.46, 1.135], [4.006, 10.583, 10.83], [7.45, 2.929, 11.74], [0.896, 10.303, 12.086], [11.803, 11.667, 6.508], [11.775, 2.165, 10.353], [12.271, 7.06, 14.156], [6.016, 3.907, 5.494], [7.034, 0.425, 3.813], [8.337, 11.604, 4.936], [5.863, 8.588, 13.647], [12.819, 7.92, 7.097], [5.041, 4.175, 9.041], [10.357, 3.879, 13.87], [5.104, 1.342, 0.486], [5.69, 12.343, 6.731], [3.254, 10.679, 2.968], [6.068, 10.316, 7.766], [4.993, 7.527, 3.6], [2.02, 7.401, 7.748], [13.074, 13.611, 12.078], [1.555, 12.854, 5.98], [1.873, 13.763, 11.847], [3.027, 4.324, 4.117], [1.128, 9.541, 8.151], [3.918, 13.101, 8.176], [0.939, 8.504, 0.863], [12.015, 10.482, 14.039], [10.726, 1.267, 2.443], [11.566, 4.763, 8.353], [5.083, 13.674, 3.521], [3.766, 12.219, 14.34]]}}, "structure_relaxed_by_dft": {"cubic_cell_side_angstrom": 14.542, "positions_angstrom": {"Ge": [[9.882, 10.229, 5.841], [7.507, 3.503, 9.241], [10.124, 3.534, 1.807], [12.757, 12.478, 0.815], [8.721, 8.892, 2.751], [0.926, 10.497, 2.31], [7.546, 6.276, 11.19], [1.788, 4.569, 1.089], [7.223, 1.447, 1.779], [6.6, 14.124, 14.048], [14.445, 6.664, 8.335], [0.026, 9.488, 10.206], [13.376, 11.61, 12.108], [12.845, 11.922, 4.378], [6.095, 9.517, 11.528], [7.711, 10.768, 8.703], [8.167, 8.221, 14.291], [4.256, 12.594, 12.197], [2.345, 0.448, 5.753]], "Se": [[1.247, 5.562, 3.196], [0.959, 2.347, 0.797], [1.224, 13.55, 10.168], [8.188, 6.838, 1.705], [6.475, 4.448, 12.349], [12.587, 4.811, 13.76], [0.554, 1.21, 9.538], [8.341, 2.071, 7.538], [4.178, 4.428, 1.217], [2.276, 3.85, 6.33], [3.187, 8.76, 4.355], [12.56, 10.76, 10.044], [7.908, 13.06, 8.053], [10.04, 13.126, 9.126], [6.164, 13.931, 11.728], [13.55, 7.435, 1.636], [2.876, 2.801, 12.175], [11.522, 2.235, 4.825], [0.753, 2.513, 12.981], [12.882, 0.905, 8.815], [14.226, 7.212, 10.646], [13.988, 4.351, 8.194], [4.435, 6.758, 1.238], [5.805, 7.583, 10.196], [8.689, 5.569, 9.229], [6.894, 9.844, 3.936], [12.916, 3.884, 3.96], [1.244, 5.821, 13.613], [5.514, 5.524, 7.121], [3.974, 0.584, 7.502], [8.429, 3.704, 5.823], [9.312, 7.327, 12.418], [9.433, 9.306, 7.979], [9.267, 10.09, 0.767], [11.272, 12.348, 2.659], [7.738, 3.741, 1.968], [11.266, 6.087, 6.827], [3.071, 5.282, 12.329], [12.247, 14.498, 14.247], [10.033, 14.429, 11.065], [14.064, 13.901, 4.68], [0.686, 2.171, 5.845], [8.088, 10.669, 11.068], [6.317, 11.969, 0.441], [11.163, 5.253, 3.105], [10.511, 8.552, 4.276], [8.728, 0.341, 0.249], [14.124, 9.952, 4.184], [3.228, 0.589, 3.538], [0.556, 12.57, 1.207], [4.103, 10.625, 10.888], [7.794, 2.696, 11.479], [0.985, 10.577, 12.08], [11.684, 11.65, 6.411], [11.235, 1.778, 10.255], [12.31, 7.123, 14.185], [6.19, 4.202, 5.301], [6.94, 0.566, 3.998], [8.273, 11.594, 4.749], [5.9, 8.676, 13.747], [12.764, 7.917, 7.13], [5.174, 3.967, 8.848], [10.477, 3.809, 14.006], [5.217, 1.229, 0.515], [5.22, 11.865, 6.543], [3.171, 10.76, 3.122], [5.717, 9.905, 7.694], [4.948, 7.514, 3.399], [2.033, 7.571, 7.744], [13.533, 13.984, 12.328], [1.172, 12.981, 6.22], [2.292, 13.915, 12.261], [3.064, 4.328, 4.195], [1.123, 9.728, 8.063], [3.637, 12.892, 8.077], [0.961, 8.573, 0.92], [12.112, 10.734, 13.884], [10.778, 1.405, 2.736], [11.715, 4.868, 8.765], [5.089, 13.714, 3.649], [4.014, 12.09, 14.518]]}}, "run_times": ["melt and quench on a learned NEP in LAMMPS, and an anneal on PET-MAD-S 1.6, 6 runs (100 atoms): 662 to 1,177 s each on 4 vCPUs (AMD EPYC, Intel Xeon).", "r²SCAN+rVV10 relaxation in VASP, 6 runs (100 atoms): 343 to 1,573 s each on 16 vCPUs (AMD EPYC, Intel Xeon).", "r²SCAN response to a field in VASP, 4 runs (100 atoms): 1,077 to 2,618 s each on 16 vCPUs (AMD EPYC, Intel Xeon).", "r²SCAN+rVV10 force constants in VASP, 4 runs (100 atoms): 422 to 824 s each on 16 vCPUs (AMD EPYC, Intel Xeon).", "r²SCAN+rVV10 elastic constants in VASP, 6 runs (100 atoms): 700 to 1,347 s each on 16 vCPUs (AMD EPYC, Intel Xeon).", "HSE06 levels in VASP, 4 runs (100 atoms): 149 to 388 s each on 16 vCPUs (AMD EPYC, Intel Xeon).", "r²SCAN optical spectrum in VASP, 4 runs (100 atoms): 370 to 726 s each on 16 vCPUs (AMD EPYC, Intel Xeon)."]}